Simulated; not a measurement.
{"formula": "Mg10AuBi4", "space_group": "I4/m", "property": "Mössbauer parameters", "of": {"nucleus": "197Au"}, "method": {"name": "r²SCAN+rVV10", "program": "dft", "known_error": "Those of linear gold(I) were 11 to 38% too small, and those of square-planar gold(III) up to 1.9 mm/s off, most of all where the measured one is near zero."}, "notes": ["Spin–orbit coupling is left out, which can move the gradients at and beside Au and Bi. In our tests it moved some heavy elements' by next to nothing, and Bi's in Bi₂Se₃ by over half.", "The line was fitted to shifts from −1.47 to +2.45 mm/s, so one outside that range may be further off."], "values": {"sites": {"Au": {"isomer_shift_mm_per_s": null, "quadrupole_splitting_mm_per_s": 0.07, "Vzz_1e21_V_per_m2": 0.64, "asymmetry": 0, "Vzz_axis": "along c"}}}, "structure": {"cell": {"a": 10.872, "c": 6.771}, "sites": [["Mg", "4d", 0, 0.5, 0.25], ["Mg", "16i", 0.089, 0.1807, 0.2287], ["Au", "2a", 0, 0, 0], ["Bi", "8h", 0.1989, 0.3981, 0]], "relaxed_in": "r²SCAN+rVV10", "starting_structure": "a calculated one from the Alexandria database"}, "ground_state": {"method": "r²SCAN+rVV10", "program": "dft", "energy_above_hull_meV_per_atom": 39, "magnetic_order": "none"}, "notes_on_the_results": {"notes": ["The parameters are for atoms at rest. Velocities are for the γ ray of 77.3 keV. The splitting has the sign of eQVzz, for the ground level's tabulated quadrupole moment Q of +547 mb (Stone, IAEA, INDC(NDS)-0833, 2021).", "At Au the isomer shift comes out as +4.93 mm/s.", "At Au, a coarser mesh of k-points changes the quadrupole splitting by 0.01 mm/s.", "By Löwdin's projections in the DFT code, Au's d orbitals hold 9.80 electrons, and dxy + dx²−y² − (dxz + dyz)/2 − dz² is 0.00, with z along the axis of Vzz. These counts move charge from anions to cations, so they compare only between sites with like neighbours, and to about 0.03 electron. A positive imbalance makes Vzz more positive, but uneven p orbitals, which aren't counted, often outweigh it.", "The isomer shift is against a source in Pt, from the density at the nucleus by a straight line that is fitted to the measured shifts of 12 sites. It misses those by nearly a fifth of their range, so the shift isn't given as a value.", "The remaining notes are on the crystal's structure and ground state.", "The ground state's Fermi level lies about 0.5 eV above a gap of about 0.5 eV, with 1 electron between them for every 15 atoms."]}, "run_times": {"this_property": ["r²SCAN+rVV10 single point with electric field gradients (15 atoms, 500 k-points): 3.0 min on 4 vCPUs (Intel Xeon).", "r²SCAN+rVV10 single point with electric field gradients on a coarser k-mesh as a check (15 atoms, 256 k-points): 67 s on 4 vCPUs (Intel Xeon).", "r²SCAN+rVV10 single point (15 atoms, 256 k-points): 22 s on 16 vCPUs (AMD EPYC).", "Together these used 22 vCPU-minutes."]}}